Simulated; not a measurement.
{"formula": "SrPdO2", "space_group": "Cmcm", "property": "effective masses", "method": {"name": "r²SCAN without spin–orbit coupling or phonons, as the bare bands' conductivity masses, averaged over each edge's carriers at 300 K", "program": "The DFT code and BoltzTraP2 26.3.1"}, "notes": ["A carrier's mass is the harmonic mean over directions.", "The distance to the next band is the least at one k-point, among the states within 0.1 eV of the edge.", "Values are capped at 50 mₑ. A heavier mass is only rough, and the interpolation's noise can make it far too light.", "Coordinates of k are in the reciprocal axes of the conventional cell."], "caution": "Some of these results are doubtful; see the notes after them.", "structure": {"cell": {"a": 5.69, "b": 8.402, "c": 5.293}, "sites": [["Sr", "4c", 0, 0.3491, 0.25], ["Pd", "4a", 0, 0, 0], ["O", "8g", 0.2378, 0.0911, 0.25]], "relaxed_in": "r²SCAN", "starting_structure": "a calculated one from the Alexandria database"}, "values": {"electron_mass_mₑ": 1.2, "electron_masses_by_direction_mₑ": {"along c": 0.7, "along a": 0.94, "along b": 14}, "electron_density_of_states_mass_mₑ": 4.2, "effective_density_of_conduction_states_at_300_K_per_cm3": 2.1e+20, "conduction_bottom_at": "near k = (0.5, 0.5, 0.35)", "distance_to_the_next_conduction_band_eV": 0.13, "hole_mass_mₑ": 1.3, "hole_masses_by_direction_mₑ": {"along c": 0.42, "along b": "over 50", "along a": "over 50"}, "hole_density_of_states_mass_mₑ": 11, "effective_density_of_valence_states_at_300_K_per_cm3": 9.3e+20, "valence_top_at": "zone-boundary point k = (0, 1, 0)", "distance_to_the_next_valence_band_eV": 0.71}, "ground_state": {"method": "r²SCAN", "program": "dft", "energy_above_hull_meV_per_atom": 119, "magnetic_order": "none"}, "notes_on_the_results": {"notes": ["Holes, whose edge lies at the zone-boundary point k = (0, 1, 0): 0.42 mₑ along c, 230 along b and 250 along a, with a harmonic mean of 1.26. Their density-of-states mass, with all bands and valleys, is 11.1 mₑ. At the edge's own wavevector, the next band lies 1.10 eV lower. Among the states within 0.1 eV of the edge, that vertical distance falls to about 0.71 eV.", "The gap of these bands, 0.98 eV, is well under HSE06's with spin–orbit coupling, 2.40, so their edges may be other states than the real ones, or have other shapes.", "The remaining notes are on the crystal's structure and ground state.", "In our tests on compounds of Rh, Ir, Pd, Pt or Au with oxygen or a halogen, so narrow a gap in r²SCAN was typically 45 to 65% narrower than HSE06's, which may itself be too wide."], "on_the_method": {"known_error": "These bands' gap is far from HSE06's, which our tests don't cover, and a light band's mass can then be off by a factor of two or more."}}, "run_times": {"this_property": ["r²SCAN single point with band energies, 3 runs (8 atoms, 72 k-points): from 5 s (bands at 1 k-point) to 15 s (bands at 80 k-points) on 4 vCPUs (AMD EPYC), summing to 31 s.", "r²SCAN single point with band energies, 4 runs (8 atoms, 72 k-points): from 5 s to 8 s (both of those: bands at 320 k-points) on 16 vCPUs (AMD EPYC), summing to 27 s.", "BoltzTraP2, band interpolation and Boltzmann transport (8 atoms, 3 bands, 747 irreducible k-points): 32 s on 4 vCPUs (Intel Xeon).", "Together these used 11 vCPU-minutes."]}}